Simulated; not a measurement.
{"formula": "BiSF", "space_group": "P6_3mc", "property": "effective masses", "method": {"name": "r²SCAN without spin–orbit coupling or phonons, as the bare bands' conductivity masses, averaged over each edge's carriers at 300 K", "program": "The DFT code and BoltzTraP2 26.3.1", "known_error": "Without spin–orbit coupling, masses in compounds of Tl, Pb, Bi, Po or At can be far off, and in our tests on two lead chalcogenides were about four times the measured ones or more."}, "notes": ["A carrier's mass is the harmonic mean over directions.", "The distance to the next band is the least at one k-point, among the states within 0.1 eV of the edge.", "Spin–orbit coupling on its heavy atoms can change the masses markedly.", "Coordinates of k are in the reciprocal axes of the conventional cell.", "The remaining notes are on the crystal's structure and ground state.", "Without spin–orbit coupling, the gap in r²SCAN of a compound of Pb, Bi or Po can be far wider than the real one, as it is in PbTe and Bi₂Te₃.", "With spin–orbit coupling a gap in r²SCAN is usually too narrow, so it needn't be nearer the real one than the gap without."], "caution": "Some of these results are doubtful; see the notes after them.", "structure": {"cell": {"a": 4.043, "c": 9.226}, "sites": [["Bi", "2b", "1/3", "2/3", 0], ["S", "2b", "1/3", "2/3", 0.3425], ["F", "2a", 0, 0, 0.0847]], "relaxed_in": "r²SCAN", "starting_structure": "a calculated one from the Open Quantum Materials Database"}, "values": {"electron_mass_mₑ": 0.57, "electron_masses_by_direction_mₑ": {"in the ab plane": 0.4, "along c": 3.9}, "electron_density_of_states_mass_mₑ": 1.2, "effective_density_of_conduction_states_at_300_K_per_cm3": 3.5e+19, "conduction_bottom_at": "Γ", "distance_to_the_next_conduction_band_eV": 0.0, "hole_mass_mₑ": 0.82, "hole_masses_by_direction_mₑ": {"in the ab plane": 1.3, "along c": 0.49}, "hole_density_of_states_mass_mₑ": 2.9, "effective_density_of_valence_states_at_300_K_per_cm3": 1.3e+20, "valence_top_at": "near k = (0.11, 0.11, 0)", "distance_to_the_next_valence_band_eV": 1.36}, "ground_state": {"method": "r²SCAN", "program": "dft", "energy_above_hull_meV_per_atom": 61, "magnetic_order": "none"}, "notes_on_the_results": {"notes": ["HSE06 puts the conduction bottom near k = (0, 0, 0.22), so the electrons' masses may differ from these.", "With spin–orbit coupling the conduction bottom is at a point near k = (0.31, 0, 0), so the electrons' masses may differ from these."]}, "run_times": {"this_property": ["r²SCAN single point with band energies, 5 runs (6 atoms, 108 k-points): from 6 s (bands at 2 k-points) to 15 s (bands at 242 k-points) on 4 vCPUs (AMD EPYC), summing to 50 s.", "r²SCAN single point with band energies, 2 runs (6 atoms, 108 k-points, bands at 320 k-points): 9 s each on 16 vCPUs (AMD EPYC).", "BoltzTraP2, band interpolation and Boltzmann transport (6 atoms, 3 bands, 412 irreducible k-points): 36 s on 4 vCPUs (Intel Xeon).", "Together these used 11 vCPU-minutes."]}}